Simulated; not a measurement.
{"formula": "YSc2GaO", "space_group": "P4/mmm", "property": "Bader charges", "method": {"name": "r²SCAN, with Bader's analysis of the density", "program": "our DFT code", "known_error": "In our tests on over 100 crystals, our DFT code's and VASP's mean charges of an element differed by 0.01 e in the median, and by about 0.3 e at most, in perchlorates, where our DFT code's match a calculation with all the electrons."}, "notes": ["A Bader charge is not an oxidation state: in a salt it's usually smaller, and in an alloy it also counts how the atoms share the space.", "Our own script averages the atoms' charges, and gives any maximum of the density on a bond between two like atoms of a non-metal or metalloid to those atoms.", "Electrons between the atoms, as in an electride, count as an atom's unless the density has a maximum there."], "structure": {"cell": {"a": 4.377, "c": 4.65}, "sites": [["Y", "1a", 0, 0, 0], ["Sc", "2e", 0, 0.5, 0.5], ["Ga", "1c", 0.5, 0.5, 0], ["O", "1b", 0, 0, 0.5]], "relaxed_in": "r²SCAN", "starting_structure": "a calculated one from the Alexandria database"}, "values": {"mean_charges_e": {"Y": 1.39, "Sc": 1.29, "Ga": -2.35, "O": -1.62}, "mean_basin_volumes_Å3": {"Y": 16.3, "Sc": 13.1, "Ga": 34.6, "O": 12.0}}, "ground_state": {"method": "r²SCAN", "program": "our DFT code", "energy_above_hull_meV_per_atom": 88, "magnetic_order": "none"}, "run_times": {"this_property": ["Our DFT code, r²SCAN single point with Bader charges (5 atoms, 972 k-points): 12 s on 4 vCPUs (AMD EPYC)."]}}